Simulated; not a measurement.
{"formula": "ScPoI", "space_group": "Pmmn", "property": "spin–orbit splittings at the band edges", "method": {"name": "r²SCAN with spin–orbit coupling", "program": "dft", "known_error": "In our tests on 11 semiconductors with no atom heavier than tellurium, r²SCAN's split-off energies were typically 5% under the measured ones (in Carrier and Wei, arXiv:cond-mat/0403409), while its gaps are usually too narrow, and its spin splittings have had only one test against measurement (Sakano et al., arXiv:1205.3005)."}, "notes": ["The bands, and so the gap, were made self-consistent with spin–orbit coupling, with no atom moved.", "The crystal has an inversion, which with time reversal keeps every level twofold, so no band's spins are split.", "Coordinates of k are in the reciprocal axes of the conventional cell.", "The remaining notes are on the crystal's structure and ground state.", "Nearly all the compounds of Po from which the hull is built are copies of like elements' compounds, so a missing competing phase is likelier than usual.", "The ground state's two gaps alone don't show whether spin–orbit coupling has inverted the bands.", "Without spin–orbit coupling, the gap in r²SCAN+rVV10 of a compound of Pb, Bi or Po can be far wider than the real one, as it is in PbTe and Bi₂Te₃.", "With spin–orbit coupling a gap in r²SCAN+rVV10 is usually too narrow, unless the bands are inverted, so it needn't be nearer the real one than the gap without."], "caution": "Some of these results are doubtful; see the notes after them.", "values": {"r²SCAN_gap_without_the_coupling_eV": 0.62, "r²SCAN_gap_with_the_coupling_eV": 0.15, "valence_top_at": "Γ", "conduction_bottom_at": "near k = (0.48, 0, 0)", "valence_spin_splitting_meV": 0, "valence_spin_splitting_coefficient_α_eV_Å": 0, "conduction_spin_splitting_meV": 0, "conduction_spin_splitting_coefficient_α_eV_Å": 0}, "structure": {"origin_choice": 2, "cell": {"a": 4.12, "b": 5.991, "c": 8.464}, "sites": [["Sc", "2a", 0.25, 0.25, 0.1279], ["Po", "2b", 0.25, 0.75, 0.1288], ["I", "2b", 0.25, 0.75, 0.6315]], "relaxed_in": "r²SCAN+rVV10", "starting_structure": "a guess, made by putting other elements into another crystal's structure, with its cell estimated from like compounds, by learned potentials and a fit to DFT's volumes"}, "ground_state": {"method": "r²SCAN+rVV10", "program": "dft", "energy_above_hull_meV_per_atom": 11, "magnetic_order": "none"}, "notes_on_the_results": {"notes": ["In so narrow a gap the coupling may have inverted the bands, which this calculation doesn't check.", "Without the coupling, the valence edge at Γ has three levels within 524 meV. With it, the second pair of levels there lies 354 meV lower than the first, and the third 1.48 eV lower. The closest fit to one threefold level has a split-off energy of 1.25 eV. That doesn't count as a value, since levels so far apart may be unrelated, and fit by chance.", "Without the coupling, the conduction edge isn't a threefold level that lies clear of the other bands, so it gets no split-off energy."]}, "run_times": {"this_property": ["r²SCAN single point, 2 runs (6 atoms): 4 s (48 k-points) and 16 s (200 k-points) on 4 vCPUs.", "r²SCAN single point with band energies, 3 runs (6 atoms, 108 k-points): from 7 s (bands at 8 k-points) to 17 s (bands at 138 k-points) on 4 vCPUs (AMD EPYC), summing to 31 s.", "r²SCAN+SOC single point with band energies (6 atoms, 80 k-points, with a search for the band edges over many further k-points): 3.1 min on 16 vCPUs (Intel Xeon).", "Together these used 54 vCPU-minutes."]}}